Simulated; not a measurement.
{"step": "Hf(N(CH3)2)4(NH3)* → Hf(N(CH3)2)4(NH2)* + H*", "face": "HfN(100)", "about": "Part of a network of reactions for the thermal atomic layer deposition of HfN on itself. The slab was cut from the crystal at rev-vdW-DF2's lattice (a = 4.529 Å), and is 6.9 Å thick, with its lowest 50% of atoms held and Hf and N outermost. In rev-vdW-DF2 it had the lowest surface energy of 6 endings with the film's own formula, of 6 low-index faces that aren't polar, each in its smallest cell. In rev-vdW-DF2's tests of this slab with Cl, CO and an adatom, a finer k-mesh than the energies' moved an energy of adsorption by up to 0.02 eV (1.1%), a wider cell (where the site was the same) by 0.01 eV (0.6%), and more held layers by 0.07 eV (3.0%), where the percentages are of those energies' mean size. Its low work function can bring the program's warning of density in the vacuum, but 7.5 Å more vacuum moved the energies of NH₃, NH₂ and Br by at most 0.001 eV (0.1% of their binding). Vibrations are taken on a rigid slab, so by the reduced mass the stretch of a bond to one of its N, other than H's, can be a quarter or more too low.", "method": "Plane-wave PAW DFT in our DFT code. rev-vdW-DF2 made the structures and vibrations, from starts that learned potentials proposed, and r²SCAN+rVV10, optB88-vdW and RPBE are single points on those structures. optB88-vdW is close kin to rev-vdW-DF2, so their agreement shows little, and RPBE has no dispersion, so it binds large fragments too weakly. A star marks what is adsorbed. Each fragment is alone in its cell on a clean face, where a film that grows is crowded and rough. Energies are electronic, with no zero-point energy unless they say so. The slab is Hf60N60, with its lowest 60 atoms held, in a cell of 1.54 nm² by 27.5 Å, with a dipole correction. Its k-mesh is 2×2 shifted for structures and 3×3 shifted for energies, which are extrapolated from a Gaussian smearing of 0.2 eV. Each energy had a search for lower electronic states. rev-vdW-DF2's also tested for a magnet, and the other methods have spin only where it found one. Wavenumbers are with the slab held still, so by the reduced mass the stretch of a bond to one of its atoms is too low, by up to about half where that atom is much the lighter. Reactants and products are each at their lowest found, and apart, from runs that aren't among those timed here. Atoms count as bonded within 1.22 times the sum of their covalent radii plus 0.1 Å, and hollows of different stacking aren't told apart.", "search": "The learned potential PET-MAD began 18 scans and 40 guesses with the bonds half made, and refined the lowest, which it also tried at 24 other places. Another learned potential climbed from 32 copies of the lowest tops. DFT tried 2 of the lowest paths, and a lower one may exist. Moves between sites and conformers are taken to be faster than the step. One calculator jumped between all these structures, which is the likely cause of any warning on its trajectory's energy.", "known_errors": ["Against 15 barriers of small molecules on Ru, Rh, Ir and NiAl, derived from measurements (three are those of functionals that match molecular beams, one of them RPBE), the mean absolute error was 0.41 eV (46% of the mean size) in rev-vdW-DF2, 0.50 (55%) in r²SCAN+rVV10, 0.35 (39%) in optB88-vdW and 0.16 (18%) in RPBE. On average rev-vdW-DF2 put the 7 from the gas 0.56 eV (77%) too low, the 5 splittings on the surface 0.29 eV (31%) too low and the 3 recombinations 0.28 eV (22%) too high. In rev-vdW-DF2, 29 differences between them of over 0.2 eV (0.87 on average) were 58% off, and 86% had the right sign. So rev-vdW-DF2 missed our pass mark (0.2 eV and 25%, with differences under 50% off and 85% right in sign). RPBE met it. Trends between faces are barely tested. No measured case had a halogen, a precursor or a large ligand, or was on Mo or a silicide.", "In all 26 whole reactions that were checked against tabulated enthalpies (of metal halides, carbonyls and RuO₄), all four methods put the way from the gaseous precursor to the film too far uphill, by a mean 1.6 to 1.9 eV a molecule (47% to 57% of the mean size). Their spread doesn't show this error, and how it's shared among the steps is unknown.", "A random 162 steps were searched again on PET-MAD alone, about three times as hard and from another seed. In rev-vdW-DF2 its top was over 0.1 eV lower (about 14% of a typical barrier) in 24, and that much higher in 11. Only 10 of the lower ones were converged saddles that lead to the products, and those were at most 0.5 eV lower.", "As a test of the program alone, VASP made r²SCAN+rVV10 single points on the same structures for 1099 steps of smaller fragments without spin. Its barriers differed from our DFT code's by a mean 0.004 eV (0.6% of their mean size), and by at most 0.03."], "outcome": "The top is a saddle that was converged on DFT's forces, with a negative curvature along its mode. DFT relaxations from its two sides gave the structures before and after it. Those could stop at 0.05 eV/Å, so either may be a shelf and no true minimum.", "top_above_the_reactants_eV": {"rev-vdW-DF2": 1.54, "r²SCAN+rVV10": 1.41, "optB88-vdW": 1.49, "RPBE": 1.66, "range": "0.25 eV, 16% of their mean size (0.13 eV without RPBE)"}, "reaction_energy_eV": {"rev-vdW-DF2": -1.84, "r²SCAN+rVV10": -2.22, "optB88-vdW": -2.0, "RPBE": -1.91, "range": "0.38 eV, 19% of their mean size (0.38 eV without RPBE)", "signs": "agree"}, "rates": {"about": "By transition-state theory, at kT/h over the highest in free energy of the top and the two sides, with no tunnelling, diffusion or count of equivalent paths. Where two fragments meet, a constant is per site, and is to be multiplied by both coverages. The adsorbate's atoms vibrate harmonically on a rigid slab, with imaginary modes and those under 50 cm⁻¹ raised to that, which understates the entropy of what is loosely bound.", "°C": [200, 300, 400], "forward": {"rev-vdW-DF2_zero_point_change_to_the_top_eV": -0.24, "rev-vdW-DF2_prefactor_over_the_top_at_300_°C_per_s": "4.0e+12", "log10_rate_constant_per_s": {"rev-vdW-DF2": [-1.3, 1.2, 2.9], "r²SCAN+rVV10": [0.1, 2.4, 4.0], "optB88-vdW": [-0.8, 1.6, 3.3], "RPBE": [-2.5, 0.2, 2.1], "range": [2.6, 2.2, 1.9], "range_without_RPBE": [1.4, 1.2, 1.1]}}, "backward": {"rev-vdW-DF2_zero_point_change_to_the_top_eV": -0.06, "rev-vdW-DF2_prefactor_over_the_top_at_300_°C_per_s": "5.2e+12", "log10_rate_constant_per_s": {"rev-vdW-DF2": [-22.6, -16.4, -12.1], "r²SCAN+rVV10": [-25.3, -18.6, -14.0], "optB88-vdW": [-23.8, -17.4, -12.9], "RPBE": [-24.7, -18.1, -13.5], "range": [2.7, 2.2, 1.9], "range_without_RPBE": [2.7, 2.2, 1.9]}}}, "in_rev-vdW-DF2": {"apart": {"Hf(N(CH3)2)4(NH3)*": "Hf to 4 Hf and 1 N; N to 1 Hf (×3)", "Hf(N(CH3)2)4(NH2)*": "Hf to 4 Hf and 1 N; N to 1 Hf (×4)", "H*": "H to 1 Hf"}, "along_the_path": {"before": {"eV_against_the_top_on_the_structures_mesh": -1.54, "parting_N38–H39_Å": 1.02, "bonded": "Hf to 4 Hf and 1 N; N to 1 Hf (×3)"}, "top": {"eV_against_the_top_on_the_structures_mesh": 0.0, "parting_N38–H39_Å": 1.53, "bonded": "Hf to 4 Hf and 1 N; N to 1 Hf (×3); H to 1 Hf"}, "after": {"eV_against_the_top_on_the_structures_mesh": -1.29, "parting_N38–H39_Å": 2.48, "bonded": "N to 1 Hf (×3); C to 1 Hf; H to 1 Hf"}}, "at_the_top": {"bonds_to_the_slab_Å": {"Hf1–N(s)": [2.34], "Hf1–Hf(s)": [3.3, 3.41, 3.42, 3.67], "N6–Hf(s)": [2.25], "N15–Hf(s)": [2.25], "H26–Hf(s)": [2.27], "N33–Hf(s)": [2.3]}, "own_bonds_Å": {"Hf1–N6": 2.5, "C2–N6": 1.47, "N6–C7": 1.47, "Hf1–N15": 2.5, "C11–N15": 1.47, "N15–C16": 1.47, "Hf1–N24": 2.12, "C20–N24": 1.46, "N24–C25": 1.44, "Hf1–N33": 2.38, "C29–N33": 1.47, "N33–C34": 1.47, "Hf1–N38": 2.25, "Hf1–H39": 1.98}, "bader_charge_e": -1.03, "bader_charges_e": {"Hf1": 2.19, "C2": 0.31, "N6": -1.18, "C7": 0.33, "C11": 0.31, "N15": -1.19, "C16": 0.32, "C20": 0.33, "N24": -1.13, "C25": 0.35, "C29": 0.3, "N33": -1.18, "C34": 0.29, "N38": -1.02}, "work_function_eV": {"clean": 2.87, "with_it": 2.67}, "d_band_centre_of_the_bonded_atoms_when_clean_eV": 1.44, "moment_of_the_cell_μB": 0.83, "largest_move_of_a_slab_atom_Å": 0.22, "wavenumbers_cm-1": "873i 59 60 76 78 83 107 111 127 137 146 159 165 177 185 199 201 210 215 219 223 238 246 249 250 256 262 298 308 315 338 339 350 364 367 378 422 427 442 451 498 511 533 547 570 656 860 896 899 909 929 1005 1007 1011 1022 1048 1050 1057 1061 1076 1079 1084 1104 1106 1109 1111 1125 1177 1178 1187 1199 1234 1342 1350 1353 1358 1381 1384 1387 1392 1402 1405 1413 1414 1417 1423 1425 1435 1436 1440 1443 1451 1453 1460 1470 1478 1509 2681 2727 2752 2766 2786 2803 2825 2839 2852 2857 2860 2864 2878 2882 2894 2900 2902 2927 2955 3015 3087 3099 3111 3139 3396 3489", "structure_Å": "Hf1 0.00 0.00 2.56; C2 1.15 3.32 2.80; H3 2.01 4.01 2.70; H4 0.30 3.77 2.26; H5 0.87 3.27 3.87; N6 1.49 1.99 2.26; C7 2.83 1.73 2.80; H8 3.22 0.76 2.49; H9 3.55 2.52 2.44; H10 2.85 1.80 3.91; C11 -2.36 -2.56 2.81; H12 -2.55 -3.65 2.78; H13 -3.16 -2.08 2.23; H14 -2.46 -2.23 3.86; N15 -1.03 -2.27 2.27; C16 -0.16 -3.28 2.88; H17 0.86 -3.24 2.50; H18 -0.55 -4.31 2.64; H19 -0.14 -3.20 3.98; C20 2.07 -0.61 4.92; H21 3.14 -0.31 4.99; H22 1.48 0.19 5.38; H23 1.97 -1.53 5.54; N24 1.67 -0.85 3.54; C25 2.66 -1.71 2.95; H26 2.33 -2.14 1.98; H27 3.65 -1.21 2.79; H28 2.87 -2.61 3.57; C29 -3.27 0.64 2.75; H30 -3.35 -0.41 2.48; H31 -4.14 1.20 2.33; H32 -3.39 0.72 3.85; N33 -2.02 1.24 2.28; C34 -2.08 2.62 2.76; H35 -2.00 2.68 3.87; H36 -3.06 3.08 2.49; H37 -1.29 3.23 2.33; N38 -0.97 -0.29 4.56; H39 -0.19 0.99 4.26; H40 -0.46 -0.67 5.37; H41 -1.82 0.16 4.91; Hf(s) -1.78 1.07 -0.01; Hf(s) 1.37 1.84 0.03; Hf(s) -0.97 -2.09 0.03; Hf(s) 2.16 -1.30 -0.11; N(s) 0.19 -0.11 0.22"}}, "notes": ["Whatever has over nine atoms other than H is in a wider cell than the rest. Each energy is taken against its own cell's clean slab.", "Past the top further bonds part, to give HfH(N(CH3)2)3(NH2)* + N(CH3)2*, so the path doesn't end at the equation's products, and any backward rate follows only from detailed balance."], "run_times": ["a search for a fragment's poses with the learned potential PET-MAD (161 atoms): 2,669 s on 16 vCPUs (Intel Xeon).", "a search for a step's saddles with the learned potential PET-MAD (161 atoms): 8,209 s on 16 vCPUs (Intel Xeon).", "rev-vdW-DF2 search for a saddle and its ends in our DFT code, with the learned potential PET-MAD choosing the steps (161 atoms): 6,998 s on 16 vCPUs (Intel Xeon).", "rev-vdW-DF2 relaxation of a slab in our DFT code (120 atoms): 125 s on 16 vCPUs (AMD EPYC).", "a run of our DFT code that needed more memory (120 atoms): 345 s on 16 vCPUs (AMD EPYC).", "rev-vdW-DF2 single point on a slab in our DFT code, with a search for lower electronic states, 2 runs (120 to 161 atoms): 1,100 to 1,102 s each on 32 vCPUs (Intel Xeon).", "r²SCAN+rVV10 single point on a slab in our DFT code, with a search for lower electronic states (120 atoms): 994 s on 16 vCPUs (Intel Xeon).", "optB88-vdW single point on a slab in our DFT code, with a search for lower electronic states (120 atoms): 323 s on 16 vCPUs (Intel Xeon).", "RPBE single point on a slab in our DFT code, with a search for lower electronic states (120 atoms): 226 s on 16 vCPUs (Intel Xeon).", "rev-vdW-DF2 single point on a slab in our DFT code, with a search for lower electronic states (120 atoms): 122 s on 16 vCPUs (AMD EPYC).", "searches for saddles and their ends with a learned potential, and not DFT (161 atoms): 36 s on one shared H100.", "r²SCAN+rVV10 single point on a slab in our DFT code, with a search for lower electronic states (161 atoms): 826 s on 32 vCPUs (AMD EPYC).", "optB88-vdW single point on a slab in our DFT code, with a search for lower electronic states (161 atoms): 525 s on 32 vCPUs (AMD EPYC).", "RPBE single point on a slab in our DFT code, with a search for lower electronic states (161 atoms): 594 s on 32 vCPUs (Intel Xeon).", "rev-vdW-DF2 force constants of an adsorbate by finite differences in our DFT code, 7 runs (161 atoms): 2,662 to 10,283 s each on 16 vCPUs (AMD EPYC, Intel Xeon)."]}